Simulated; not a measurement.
{"material": "amorphous Ta₁O₂.₁₄N₀.₂₄ on monolayer MoS₂", "family": "amorphous insulators on monolayer channels", "design": {"channel": "MoS2", "host": "Ta", "guest": null, "share": 0.3, "nitrogen": 0.1}, "what": "one periodic stack of amorphous Ta₁O₂.₁₄N₀.₂₄ and monolayer MoS₂, with two interfaces", "formula": "Mo12Ta32H8N8O72S24", "method": "A stack is periodic, with one perfect trigonal prismatic sheet of 12 formula units between the two faces of a film of the insulator. The film was melted and quenched alone by the learned potential PET-MAD, with every mass set to 25 u, and four hydrogens on each face, which extra anions balance (two H₂O in an oxide). Restraints kept it within 21 Å, the anions apart, and each hydrogen on an anion near its face. That potential, with D3's dispersion, laid the sheet on the film and set the stack's height. Then r²SCAN+rVV10 relaxed its atoms for up to about eight steps at Γ, and r²SCAN at one other k-point lined up the sheet and the film's middle by the potentials at their atoms. The insulator's edges are medians over 6 cells of the glass alone, which PET-MAD quenched and r²SCAN relaxed. They are from PBE0 with 1/ε∞ of exact exchange, in one snapshot of PET-MAD's zero-point and 300 K vibrations. The sheet is cut from the 2H crystal, as r²SCAN+rVV10 relaxes that. Its edges are the free sheet's in HSE06, each moved as spin–orbit coupling moves r²SCAN's. The code is our DFT code, but for the crystal, the spin–orbit shifts and the glass's ε∞, which are VASP's.", "check_against_measurements": {"summary": "This method failed its check, against 20 barriers for holes by photoemission on MoS₂ and WS₂ of one or more layers. A change of insulator was 1.31 eV off (root mean square), where 0.5 was allowed and predicting no change gives 1.28. The values were 1.0 eV off, and the worst, one each of TiO₂ and ZnO, 2.5 eV. Three changes of channel on silica were 0.95 eV off, against 0.57. Six conduction edges by internal photoemission were from 0.4 eV too low to 1.4 eV too high. These figures are from before hydrogen was tethered to the anions in the melt. The channel's gap, which the barrier for electrons subtracts, is unchecked, as are the density, the permittivity and the bonds.", "properties": {}}, "caveats": ["The barriers rest on the dipoles of the film's faces, which the potential and the assumed amount of hydrogen set, and the standard errors leave that out. The potential feels no long-range field, and nothing keeps a film unpolarised. So a stack's barriers are for the film's middle, between faces whose own can differ by 2 eV. An insulator that is grown on a sheet may meet it quite differently, and its screening of the sheet's gap isn't included.", "A stack has a gap if r²SCAN gives it over 0.3 eV at its one k-point. The others are averaged in, and the mean is unsound if they are the majority.", "By our own rule, a cell is partly crystallised if its cations' strongest Bragg peak is over half a perfect crystal's. Glassy ones have 0.15 to 0.4 of it, and some lie between.", "The hybrid's gaps of these glasses can miss those of real films by about 2 eV either way. Silica's is 9.9 eV against a measured 8.9 (Afanas'ev and Stesmans, 2000).", "The quick quench leaves defects in some films, such as molecules of water, or silicon with under four anions."], "this_stack": {"electron_barrier_ev": 0.658, "hole_barrier_ev": 2.038, "r2scan_gap_at_one_k_point_ev": 1.997}, "mean_of_all_stacks": {"electron_barrier_ev": 0.907, "hole_barrier_ev": 1.786, "percent_with_a_gap": 100.0}, "partly_crystallised": false, "strongest_bragg_peak_of_the_cations": 0.277, "closest_pair_across_without_hydrogen": {"atoms": "S–O", "angstrom": 3.01}, "hydrogens_on_no_anion": 0, "oxygens_with_two_or_more_hydrogens": 2, "quench_ps": 13.8, "structure_from_learned_potential": {"lattice_angstrom": [[11.0, 0.0, 0.0], [-5.5, 9.526, 0.0], [0.0, 0.0, 26.485]], "sites_fractional": [["Mo", 0.1655, 0.6626, 0.0533], ["S", 0.8327, 0.3303, 0.9949], ["S", 0.8321, 0.3305, 0.1122], ["Mo", 0.3331, 0.9963, 0.0532], ["S", 0.9986, 0.6623, 0.9946], ["S", 0.9992, 0.6632, 0.1121], ["Mo", 0.1669, 0.1631, 0.0533], ["S", 0.8328, 0.8299, 0.9946], ["S", 0.8319, 0.8291, 0.111], ["Mo", 0.3329, 0.4965, 0.0535], ["S", 1.0, 0.1639, 0.9948], ["S", 0.0002, 0.1635, 0.1121], ["Mo", 0.4997, 0.8297, 0.0531], ["S", 0.165, 0.4947, 0.9953], ["S", 0.1659, 0.4973, 0.1121], ["Mo", 0.4999, 0.3298, 0.0531], ["S", 0.1668, 0.9965, 0.9946], ["S", 0.1668, 0.9964, 0.1119], ["Mo", 0.6649, 0.6621, 0.0529], ["S", 0.3331, 0.33, 0.9945], ["S", 0.3333, 0.3299, 0.112], ["Mo", 0.8328, 0.997, 0.0532], ["S", 0.4991, 0.6629, 0.9943], ["S", 0.4998, 0.6638, 0.1117], ["Mo", 0.6661, 0.1634, 0.0534], ["S", 0.3327, 0.8298, 0.9947], ["S", 0.3329, 0.8298, 0.1119], ["Mo", 0.8321, 0.4966, 0.0534], ["S", 0.5, 0.1629, 0.9946], ["S", 0.4993, 0.163, 0.1119], ["Mo", 1.0, 0.8294, 0.0532], ["S", 0.6664, 0.4965, 0.9944], ["S", 0.6655, 0.497, 0.1119], ["Mo", 0.9988, 0.3298, 0.0537], ["S", 0.6666, 0.9974, 0.9946], ["S", 0.666, 0.9968, 0.1119], ["N", 0.7255, 0.9357, 0.5139], ["Ta", 0.9941, 0.1602, 0.6037], ["Ta", 0.8631, 0.1295, 0.4691], ["O", 0.1768, 0.265, 0.4115], ["N", 0.7971, 0.4439, 0.8311], ["O", 0.5944, 0.806, 0.3789], ["O", 0.0303, 0.8673, 0.4063], ["O", 0.6482, 0.3396, 0.6903], ["Ta", 0.2287, 0.3115, 0.6857], ["O", 0.1343, 0.1247, 0.6413], ["O", 0.9131, 0.9443, 0.6003], ["O", 0.2184, 0.5175, 0.4554], ["O", 0.9926, 0.9174, 0.7094], ["Ta", 0.0619, 0.5295, 0.4792], ["O", 0.8601, 0.0442, 0.7924], ["O", 0.2197, 0.3426, 0.8399], ["Ta", 0.5204, 0.4023, 0.6953], ["O", 0.2322, 0.06, 0.4805], ["O", 0.0521, 0.6551, 0.3251], ["Ta", 0.0638, 0.068, 0.3946], ["O", 0.6887, 0.0624, 0.4264], ["O", 0.1559, 0.9282, 0.5784], ["O", 0.4677, 0.0738, 0.5242], ["Ta", 0.7199, 0.3322, 0.531], ["O", 0.977, 0.7351, 0.6409], ["O", 0.0833, 0.0408, 0.8011], ["Ta", 0.8985, 0.9031, 0.7725], ["O", 0.5953, 0.404, 0.5424], ["O", 0.8718, 0.7618, 0.8197], ["Ta", 0.5642, 0.9691, 0.5318], ["O", 0.6698, 0.5608, 0.6523], ["O", 0.5063, 0.234, 0.3161], ["N", 0.3877, 0.503, 0.6973], ["O", 0.0008, 0.5976, 0.4247], ["Ta", 0.102, 0.93, 0.6506], ["O", 0.7702, 0.3012, 0.3372], ["Ta", 0.3812, 0.0586, 0.3434], ["Ta", 0.122, 0.8842, 0.5104], ["Ta", 0.9491, 0.6899, 0.3742], ["N", 0.1273, 0.3516, 0.6287], ["O", 0.836, 0.1399, 0.6365], ["Ta", 0.8345, 0.8929, 0.2893], ["Ta", 0.8414, 0.5648, 0.6713], ["O", 0.1081, 0.573, 0.78], ["O", 0.7347, 0.1567, 0.5222], ["O", 0.9628, 0.0288, 0.4584], ["O", 0.8918, 0.489, 0.5236], ["O", 0.2684, 0.9407, 0.6741], ["O", 0.3609, 0.4208, 0.5174], ["Ta", 0.4104, 0.886, 0.6621], ["O", 0.3196, 0.7624, 0.3771], ["Ta", 0.5006, 0.6589, 0.7416], ["O", 0.5664, 0.0648, 0.6774], ["O", 0.8608, 0.7545, 0.3235], ["Ta", 0.8027, 0.8382, 0.5447], ["O", 0.4236, 0.3129, 0.4392], ["N", 0.4188, 0.0332, 0.4134], ["O", 0.9046, 0.9108, 0.2248], ["O", 0.9232, 0.7951, 0.5076], ["O", 0.9914, 0.3371, 0.8235], ["Ta", 0.223, 0.5467, 0.6074], ["Ta", 0.6702, 0.4151, 0.3222], ["O", 0.554, 0.0136, 0.3431], ["Ta", 0.2017, 0.5131, 0.8286], ["O", 0.6044, 0.5451, 0.856], ["O", 0.1974, 0.6632, 0.2359], ["O", 0.4913, 0.8941, 0.5963], ["Ta", 0.9115, 0.4336, 0.7799], ["O", 0.4442, 0.5476, 0.4007], ["O", 0.6406, 0.2828, 0.4649], ["O", 0.7625, 0.5269, 0.3787], ["Ta", 0.7406, 0.5674, 0.8066], ["O", 0.6386, 0.7649, 0.2846], ["O", 0.3962, 0.6224, 0.7994], ["O", 0.9487, 0.3292, 0.4654], ["Ta", 0.0605, 0.2032, 0.8032], ["O", 0.7019, 0.7833, 0.7476], ["O", 0.5534, 0.4977, 0.3162], ["Ta", 0.4397, 0.1625, 0.4637], ["Ta", 0.7561, 0.1303, 0.3532], ["O", 0.4635, 0.7965, 0.7099], ["N", 0.1055, 0.2737, 0.7382], ["O", 0.9884, 0.1816, 0.5361], ["O", 0.899, 0.4408, 0.6496], ["O", 0.9934, 0.0227, 0.3297], ["O", 0.5091, 0.2234, 0.7874], ["O", 0.3485, 0.2391, 0.711], ["Ta", 0.2348, 0.712, 0.2995], ["O", 0.4184, 0.3584, 0.6254], ["Ta", 0.3208, 0.4161, 0.4454], ["O", 0.2448, 0.6997, 0.6454], ["Ta", 0.4852, 0.8836, 0.4071], ["Ta", 0.7424, 0.2355, 0.6656], ["O", 0.1648, 0.7496, 0.4955], ["O", 0.9185, 0.1517, 0.391], ["O", 0.7628, 0.4806, 0.2607], ["Ta", 0.491, 0.4814, 0.5707], ["O", 0.323, 0.4994, 0.2036], ["N", 0.8593, 0.5725, 0.7418], ["O", 0.4048, 0.5953, 0.5931], ["O", 0.3445, 0.6115, 0.3073], ["O", 0.6857, 0.2608, 0.5988], ["O", 0.6541, 0.6681, 0.5617], ["O", 0.1387, 0.5393, 0.5481], ["O", 0.2395, 0.0919, 0.3625], ["O", 0.7913, 0.0478, 0.2981], ["O", 0.3018, 0.9097, 0.2958], ["O", 0.5782, 0.5127, 0.7567], ["O", 0.4623, 0.8448, 0.4789], ["O", 0.8272, 0.2816, 0.7322], ["Ta", 0.5107, 0.6411, 0.3353], ["N", 0.2139, 0.6008, 0.8859], ["H", 0.2816, 0.558, 0.2096], ["H", 0.8466, 0.4842, 0.2482], ["H", 0.8689, 0.8714, 0.1915], ["H", 0.3429, 0.4793, 0.2368], ["H", 0.5408, 0.2391, 0.8219], ["H", 0.2203, 0.6619, 0.9151], ["H", 0.5055, 0.5121, 0.8571], ["H", 0.4084, 0.1808, 0.7886]]}, "structure_after_r2scan": {"lattice_angstrom": [[11.0, 0.0, 0.0], [-5.5, 9.526, 0.0], [0.0, 0.0, 26.485]], "sites_fractional": [["Mo", 0.165, 0.6555, 0.0563], ["S", 0.8318, 0.3226, 0.9973], ["S", 0.8316, 0.3227, 0.1154], ["Mo", 0.3319, 0.9891, 0.0562], ["S", 0.9985, 0.6556, 0.9972], ["S", 0.9986, 0.6558, 0.1153], ["Mo", 0.1653, 0.1558, 0.0562], ["S", 0.8317, 0.8224, 0.9974], ["S", 0.8323, 0.8228, 0.1149], ["Mo", 0.3317, 0.4889, 0.0567], ["S", 0.9985, 0.1562, 0.9972], ["S", 0.9989, 0.1561, 0.1153], ["Mo", 0.4986, 0.8222, 0.0562], ["S", 0.1649, 0.4879, 0.9978], ["S", 0.1645, 0.4892, 0.1152], ["Mo", 0.4985, 0.3224, 0.0562], ["S", 0.1654, 0.9892, 0.9972], ["S", 0.1655, 0.9893, 0.1152], ["Mo", 0.6645, 0.6554, 0.0564], ["S", 0.3319, 0.3229, 0.9973], ["S", 0.3321, 0.3219, 0.1152], ["Mo", 0.8321, 0.9898, 0.0562], ["S", 0.498, 0.6551, 0.9973], ["S", 0.4982, 0.6558, 0.1155], ["Mo", 0.6651, 0.1559, 0.0563], ["S", 0.332, 0.8224, 0.9973], ["S", 0.3319, 0.8224, 0.1152], ["Mo", 0.8317, 0.4893, 0.0562], ["S", 0.4986, 0.1558, 0.9973], ["S", 0.4983, 0.1557, 0.1152], ["Mo", 0.9992, 0.8225, 0.0562], ["S", 0.6651, 0.4894, 0.9973], ["S", 0.6648, 0.4889, 0.1153], ["Mo", 0.9982, 0.3223, 0.0564], ["S", 0.6653, 0.9893, 0.9973], ["S", 0.6652, 0.9892, 0.1152], ["N", 0.7272, 0.9512, 0.5179], ["Ta", 0.9797, 0.1561, 0.6049], ["Ta", 0.8761, 0.1339, 0.4705], ["O", 0.1899, 0.2678, 0.4186], ["N", 0.7717, 0.455, 0.8212], ["O", 0.6058, 0.8111, 0.3847], ["O", 0.0377, 0.8532, 0.4158], ["O", 0.6213, 0.3342, 0.6727], ["Ta", 0.2041, 0.3042, 0.6859], ["O", 0.1196, 0.1219, 0.6393], ["O", 0.9012, 0.9409, 0.6009], ["O", 0.2418, 0.5229, 0.4617], ["O", 0.9805, 0.9133, 0.7028], ["Ta", 0.0768, 0.531, 0.4802], ["O", 0.8391, 0.0378, 0.7864], ["O", 0.191, 0.3471, 0.835], ["Ta", 0.4883, 0.3744, 0.7017], ["O", 0.2302, 0.0646, 0.4678], ["O", 0.0773, 0.666, 0.3239], ["Ta", 0.089, 0.0722, 0.4035], ["O", 0.7051, 0.0662, 0.4242], ["O", 0.1253, 0.9345, 0.5664], ["O", 0.4565, 0.0784, 0.5226], ["Ta", 0.7288, 0.3426, 0.5383], ["O", 0.9421, 0.7225, 0.6311], ["O", 0.0721, 0.0559, 0.7973], ["Ta", 0.9016, 0.9112, 0.767], ["O", 0.6409, 0.4358, 0.5681], ["O", 0.896, 0.7728, 0.811], ["Ta", 0.576, 0.0011, 0.5376], ["O", 0.6236, 0.5576, 0.6561], ["O", 0.5166, 0.2295, 0.3179], ["N", 0.3637, 0.4884, 0.7007], ["O", 0.0273, 0.5904, 0.4207], ["Ta", 0.0754, 0.9179, 0.6393], ["O", 0.7879, 0.3029, 0.3382], ["Ta", 0.3987, 0.0483, 0.3435], ["Ta", 0.0958, 0.8806, 0.4973], ["Ta", 0.9691, 0.6868, 0.3746], ["N", 0.1107, 0.3494, 0.6276], ["O", 0.8227, 0.1299, 0.6412], ["Ta", 0.8719, 0.9059, 0.2917], ["Ta", 0.7976, 0.5486, 0.66], ["O", 0.0872, 0.5808, 0.7758], ["O", 0.7407, 0.1755, 0.5109], ["O", 0.9738, 0.0198, 0.4655], ["O", 0.9074, 0.4803, 0.5221], ["O", 0.2451, 0.9298, 0.6607], ["O", 0.404, 0.4215, 0.5188], ["Ta", 0.3958, 0.8803, 0.6607], ["O", 0.3391, 0.8169, 0.3745], ["Ta", 0.4893, 0.6534, 0.7409], ["O", 0.5412, 0.0601, 0.6819], ["O", 0.8907, 0.7615, 0.326], ["Ta", 0.7965, 0.8379, 0.5438], ["O", 0.4386, 0.3211, 0.4287], ["N", 0.4679, 0.0667, 0.4143], ["O", 0.9485, 0.9231, 0.2281], ["O", 0.8953, 0.7698, 0.5052], ["O", 0.9622, 0.3421, 0.8181], ["Ta", 0.2183, 0.5462, 0.6102], ["Ta", 0.6806, 0.4113, 0.3233], ["O", 0.5803, 0.0184, 0.3409], ["Ta", 0.1829, 0.52, 0.8239], ["O", 0.6232, 0.6013, 0.8531], ["O", 0.2119, 0.6602, 0.2346], ["O", 0.4765, 0.8936, 0.5972], ["Ta", 0.8922, 0.4428, 0.7733], ["O", 0.4562, 0.5563, 0.4023], ["O", 0.6366, 0.321, 0.4777], ["O", 0.7845, 0.525, 0.3783], ["Ta", 0.7322, 0.594, 0.7994], ["O", 0.6755, 0.7778, 0.2906], ["O", 0.3794, 0.6313, 0.796], ["O", 0.9743, 0.3323, 0.4636], ["Ta", 0.0276, 0.2067, 0.7992], ["O", 0.6954, 0.7599, 0.7529], ["O", 0.5729, 0.5047, 0.3204], ["Ta", 0.4428, 0.1733, 0.4627], ["Ta", 0.7774, 0.1334, 0.353], ["O", 0.4681, 0.792, 0.7043], ["N", 0.0704, 0.2734, 0.7338], ["O", 0.9881, 0.1855, 0.537], ["O", 0.852, 0.4189, 0.6339], ["O", 0.0193, 0.0228, 0.3377], ["O", 0.5113, 0.2389, 0.7642], ["O", 0.3097, 0.2201, 0.7147], ["Ta", 0.2586, 0.7284, 0.2954], ["O", 0.3956, 0.341, 0.6294], ["Ta", 0.3445, 0.4242, 0.4492], ["O", 0.2322, 0.6878, 0.6526], ["Ta", 0.5065, 0.9012, 0.4124], ["Ta", 0.7175, 0.2208, 0.6629], ["O", 0.1509, 0.7524, 0.4931], ["O", 0.9326, 0.1409, 0.3955], ["O", 0.7696, 0.4727, 0.2612], ["Ta", 0.4992, 0.4851, 0.583], ["O", 0.2803, 0.4466, 0.2125], ["N", 0.8328, 0.5657, 0.7292], ["O", 0.3985, 0.5863, 0.5977], ["O", 0.3778, 0.6427, 0.3093], ["O", 0.6516, 0.1886, 0.5906], ["O", 0.6457, 0.6804, 0.5661], ["O", 0.1575, 0.5646, 0.5493], ["O", 0.2529, 0.0708, 0.3663], ["O", 0.8274, 0.0584, 0.2989], ["O", 0.3302, 0.9234, 0.2858], ["O", 0.5494, 0.4996, 0.7594], ["O", 0.4743, 0.8697, 0.4825], ["O", 0.8025, 0.2863, 0.7272], ["Ta", 0.5357, 0.6545, 0.3384], ["N", 0.1922, 0.6009, 0.8822], ["H", 0.2589, 0.5215, 0.2176], ["H", 0.8637, 0.5012, 0.2502], ["H", 0.9107, 0.8872, 0.1947], ["H", 0.3641, 0.474, 0.2317], ["H", 0.5694, 0.2809, 0.7941], ["H", 0.1935, 0.6513, 0.9141], ["H", 0.5304, 0.5594, 0.8671], ["H", 0.4152, 0.1795, 0.7754]]}, "definitions": "The barrier for holes is the channel's valence edge less the insulator's, and that for electrons is the insulator's conduction edge less the channel's. By our own rule, the glass's valence edge passes over one filled level for every 20 anions, which in oxides usually puts it 0.2 to 0.7 eV under the highest, and with nitrogen can put it further. Its conduction edge passes over up to as many empty levels that are spread over fewer than ten atoms.", "run_times": ["r²SCAN and HSE06 on the channel in our DFT code, 2 runs (3 to 12 atoms): 8 to 30 s each on 16 vCPUs (AMD EPYC, Intel Xeon).", "melt, quench and vibrations of the glass with PET-MAD, 6 runs (98 atoms): 808 to 2,066 s each on 4 vCPUs (AMD EPYC, Intel Xeon).", "r²SCAN relaxation of the glass in our DFT code, 6 runs (98 atoms): 106 to 384 s each on 16 vCPUs (AMD EPYC).", "levels of the glass in our DFT code, once with HSE06 and twice with dielectric-dependent PBE0, 6 runs (98 atoms): 179 to 394 s each on 16 vCPUs (AMD EPYC).", "melt and quench of the film with PET-MAD, 16 runs (120 atoms): 1,098 to 4,220 s each on 4 vCPUs (AMD EPYC, Intel Xeon).", "relaxation of the sheet on the film with PET-MAD and D3, 16 runs (156 atoms): 363 to 611 s each on 4 vCPUs (AMD EPYC, Intel Xeon).", "r²SCAN+rVV10 relaxation of the stack in our DFT code, 16 runs (156 atoms): 63 to 130 s each on 16 vCPUs (AMD EPYC, Intel Xeon)."]}